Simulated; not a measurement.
{"formula": "Ca2AgIn", "space_group": "Fm-3m", "property": "orbital make-up of the electronic states", "method": {"name": "r²SCAN, with Löwdin's projections of the states", "program": "our DFT code", "known_error": "In our tests on 61 crystals, our DFT code and VASP agreed within 0.05 eV on a centre and 1 point on a share nine times in ten, but another choice of orbitals often changes a share by 10 to 60% of itself, and typically moves a centre by 0.1 eV, or by 0.3 for an early metal's d and 0.7 for a metal's p."}, "notes": ["Our DFT code projects the states on free atoms' orbitals, made orthogonal by Löwdin's method, and our own script averages over energy, so counts and shares are approximate.", "A shell's centre is the mean energy of the middle 80% of its filled states, over all its element's atoms, and its marks are the means around their 10% and 90% points. Its count includes its share of the bonds, so a formally empty shell has one too.", "Energies are from the Fermi level, and states are counted down to −12 eV, or −17 for In 5s and In 5p. A shell may have gaps between its marks, so its centre is a mean and needn't be a level. Weight in a distant band can pull a mark far out, and the centre too.", "Densities of states are of both spins, and are converged to about 5%, except beside narrow peaks and in dips. Those at the Fermi level are averaged over about 0.1 eV, so beside a steep edge they take in its tail.", "The rest of the states lies in shells that aren't named, such as most elements' outer s, or in no orbital, as between the atoms. Most metals' empty p shells aren't projected on, so their neighbours' counts and shares take in part of that weight.", "The empty d shell of Ca is projected on for the shares, and not for the counts.", "The d shell of Ca is wide enough to take in part of the neighbours' states, so its weight at the Fermi level can be too high.", "These states are calculated without spin–orbit coupling, which would split In 5p."], "caution": "The crystal's structure or ground state is in some doubt; see the notes after the results.", "values": {"filled_shells": {"Ag 4d": {"electrons_per_atom": 9.9, "centre_eV": -4.62, "lower_mark_eV": -4.7, "upper_mark_eV": -4.4}, "In 5s": {"electrons_per_atom": 1.6, "centre_eV": -5.27, "lower_mark_eV": -6.2, "upper_mark_eV": -2.6}, "In 5p": {"electrons_per_atom": 3.4, "centre_eV": -1.18, "lower_mark_eV": -3.3, "upper_mark_eV": -0.2}}, "states_at_the_fermi_level_per_eV_per_atom": 0.59, "mean_states_per_eV_per_atom_in_ranges_from_the_fermi_level": {"−1.5 to 0 eV": 0.58, "−0.3 to 0 eV": 0.63, "0 to 0.3 eV": 0.55, "0 to 1.5 eV": 0.4}, "shares_at_the_fermi_level_percent": {"In 5p": 47, "Ca 3d": 37, "Ag 4d": 3, "In 5s": 1, "the rest": 12}, "states_at_the_fermi_level_per_eV_per_atom_of_its_element": {"Ca 3d": 0.43, "Ag 4d": 0.069, "In 5s": 0.013, "In 5p": 1.12}}, "structure": {"cell": {"a": 7.538}, "sites": [["Ca", "8c", 0.25, 0.25, 0.25], ["Ag", "4a", 0, 0, 0], ["In", "4b", 0.5, 0.5, 0.5]], "relaxed_in": "r²SCAN", "starting_structure": "a calculated one from the Alexandria database"}, "ground_state": {"method": "r²SCAN", "program": "our DFT code", "energy_above_hull_meV_per_atom": 30, "magnetic_order": "none"}, "notes_on_the_results": {"notes": ["Within 1.5 eV of the Fermi level the density of states, per eV and atom and averaged over about 0.1 eV, is highest (0.99) at −0.65 eV. It stays above half of that from −0.88 to +0.23 eV. Within 1.5 eV of the Fermi level it is lowest (0.16) at +1.05 eV.", "The remaining notes are on the crystal's structure and ground state.", "Another structure of this formula, one from Alexandria in space group P2/m, lies 10 meV per atom below the crystal."]}, "run_times": {"this_property": ["Our DFT code, r²SCAN single point with density of states, 2 runs (4 atoms, 8×8×8 k-mesh, 15×15×15 k-mesh for the density of states): 19 to 23 s each on 4 vCPUs (Intel Xeon).", "Of these, the runs added for the analysis of the shells (methods run: r²SCAN) used 92 vCPU-seconds.", "Of these, the runs added for the analysis of the Fermi level (methods run: r²SCAN) used 76 vCPU-seconds.", "A calculation may also rest on runs that weren't added for it."]}}